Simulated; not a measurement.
{"formula": "Cs2Mn(SO4)2·6H2O", "space_group": "P2_1/c", "property": "electric field gradients and quadrupole couplings", "method": {"name": "r²SCAN+U (U = 1.7 eV on Mn)", "program": "dft", "known_error": "In our tests on 74 crystals, none a known magnet or with a U, 83 quadrupole couplings lay typically 10% from the measured ones, but small ones can be far off, and in four salts with nearly degenerate d orbitals Fe's Mössbauer splittings were mostly 1.6 to 3 times too large."}, "notes": ["The gradients are for atoms at rest. Vzz is the tensor's principal value of largest size. A coupling is the size of eQVzz/h, for the isotope's tabulated quadrupole moment Q (Stone, IAEA, INDC(NDS)-0833, 2021). A site's number counts its element's sites in the structure's order.", "The gradients are those of the magnetic state, whose order, uneven filling of the orbitals or slight distortion can give a site a gradient or an asymmetry that the structure's symmetry forbids. Where it makes a site's atoms differ, the largest is given. An NQR line leaves out the hyperfine field of that order, which would split it.", "Our tests had no ²H. Where water or a CH₃, NH₃ or NH₄ group turns, a measured coupling is an average, and can be far smaller.", "The remaining notes are on the crystal's structure and ground state.", "In our tests on oxides of divalent Mn or Ni, the gap in r²SCAN with a U was mostly too narrow, by up to 1.8 eV.", "r²SCAN+U can choose the wrong magnetic order, or give one to a crystal that really has none."], "caution": "Some of these results are doubtful; see the notes after them.", "structure": {"cell": {"a": 6.389, "b": 12.954, "c": 9.385, "beta": 107.09}, "sites": [["Cs", "4e", 0.3546, 0.1439, 0.6327], ["Mn", "2a", 0, 0, 0], ["H", "4e", 0.025, 0.6869, 0.6576], ["H", "4e", 0.0796, 0.6012, 0.7814], ["H", "4e", 0.0897, 0.1314, 0.2425], ["H", "4e", 0.3209, 0.1026, 0.2188], ["H", "4e", 0.3182, 0.6439, 0.5206], ["H", "4e", 0.3444, 0.5659, 0.4015], ["S", "4e", 0.2615, 0.6442, 0.1023], ["O", "4e", 0.0008, 0.1139, 0.8237], ["O", "4e", 0.0614, 0.681, 0.1374], ["O", "4e", 0.1647, 0.1148, 0.1682], ["O", "4e", 0.2012, 0.5783, 0.968], ["O", "4e", 0.3041, 0.5702, 0.4944], ["O", "4e", 0.3983, 0.5825, 0.2299], ["O", "4e", 0.3917, 0.7339, 0.0797]], "relaxed_in": "r²SCAN+U (U = 1.7 eV on Mn)", "starting_structure": "a measured one from the Crystallography Open Database"}, "values": {"sites": {"Cs": {"Vzz_1e21_V_per_m2": -2.59, "asymmetry": 0.92, "isotope": "133Cs", "quadrupole_coupling_size_MHz": 0.214, "highest_NQR_line_MHz": 0.042}, "Mn": {"Vzz_1e21_V_per_m2": -2.42, "asymmetry": 0.7, "Vzz_axis": "at 20° to its shortest bond (to O)", "isotope": "55Mn", "quadrupole_coupling_size_MHz": 19.3, "highest_NQR_line_MHz": 5.37}, "H1": {"Vzz_1e21_V_per_m2": 3.28, "asymmetry": 0.12, "isotope": "2H", "quadrupole_coupling_size_MHz": 0.227, "highest_NQR_line_MHz": 0.177}, "H2": {"Vzz_1e21_V_per_m2": 3.26, "asymmetry": 0.12, "isotope": "2H", "quadrupole_coupling_size_MHz": 0.225, "highest_NQR_line_MHz": 0.175}, "H3": {"Vzz_1e21_V_per_m2": 3.48, "asymmetry": 0.12, "isotope": "2H", "quadrupole_coupling_size_MHz": 0.24, "highest_NQR_line_MHz": 0.187}, "H4": {"Vzz_1e21_V_per_m2": 3.25, "asymmetry": 0.12, "isotope": "2H", "quadrupole_coupling_size_MHz": 0.225, "highest_NQR_line_MHz": 0.176}, "H5": {"Vzz_1e21_V_per_m2": 3.26, "asymmetry": 0.13, "isotope": "2H", "quadrupole_coupling_size_MHz": 0.225, "highest_NQR_line_MHz": 0.176}, "H6": {"Vzz_1e21_V_per_m2": 3.42, "asymmetry": 0.12, "isotope": "2H", "quadrupole_coupling_size_MHz": 0.236, "highest_NQR_line_MHz": 0.184}, "S": {"Vzz_1e21_V_per_m2": -0.66, "asymmetry": 0.85, "isotope": "33S", "quadrupole_coupling_size_MHz": 1.1, "highest_NQR_line_MHz": 0.614}, "O1": {"Vzz_1e21_V_per_m2": -13.1, "asymmetry": 0.74, "isotope": "17O", "quadrupole_coupling_size_MHz": 8.09, "highest_NQR_line_MHz": 2.24}, "O2": {"Vzz_1e21_V_per_m2": 13.7, "asymmetry": 0.12, "isotope": "17O", "quadrupole_coupling_size_MHz": 8.46, "highest_NQR_line_MHz": 2.53}, "O3": {"Vzz_1e21_V_per_m2": -12.9, "asymmetry": 0.82, "isotope": "17O", "quadrupole_coupling_size_MHz": 7.97, "highest_NQR_line_MHz": 2.17}, "O4": {"Vzz_1e21_V_per_m2": 13.5, "asymmetry": 0.06, "isotope": "17O", "quadrupole_coupling_size_MHz": 8.34, "highest_NQR_line_MHz": 2.5}, "O5": {"Vzz_1e21_V_per_m2": -12.9, "asymmetry": 0.73, "isotope": "17O", "quadrupole_coupling_size_MHz": 8.0, "highest_NQR_line_MHz": 2.21}, "O6": {"Vzz_1e21_V_per_m2": 13.5, "asymmetry": 0.15, "isotope": "17O", "quadrupole_coupling_size_MHz": 8.37, "highest_NQR_line_MHz": 2.5}, "O7": {"Vzz_1e21_V_per_m2": 13.4, "asymmetry": 0.1, "isotope": "17O", "quadrupole_coupling_size_MHz": 8.29, "highest_NQR_line_MHz": 2.48}}}, "ground_state": {"method": "r²SCAN+U", "program": "dft", "energy_above_hull_meV_per_atom": 0, "magnetic_order": "ferromagnetic", "kind_of_order_is_decided_in_this_method": false}, "notes_on_the_results": {"notes": ["By Löwdin's projections, Mn's d orbitals hold 5.19 electrons, and dxy + dx²−y² − (dxz + dyz)/2 − dz² is −0.01, with z along the axis of Vzz. These counts move charge from anions to cations, so they compare only between sites with like neighbours, and to about 0.03 electron. A positive imbalance makes Vzz more positive, but uneven p orbitals, which aren't counted, often outweigh it.", "Where the asymmetry is near 1, Vzz's sign and axis say little.", "The remaining notes are on the crystal's structure and ground state.", "The magnetic order is undecided, since the lowest states are too close to rank with confidence.", "The gap depends on the order: in r²SCAN+U and on the same k-points, another state, with opposed spins and no net moment, has a gap that is 0.07 eV wider."]}, "run_times": {"this_property": ["r²SCAN+U single point with electric field gradients (62 atoms, 63 k-points, spin-polarised): 88 s on 16 vCPUs (AMD EPYC).", "r²SCAN+U single point (62 atoms, 63 k-points, spin-polarised): 94 s on 16 vCPUs (AMD EPYC).", "Together these used 49 vCPU-minutes."]}}